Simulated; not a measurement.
{"formula": "Y2AuAl", "space_group": "P4/mmm", "property": "optical response and colour of a metal", "method": {"name": "r²SCAN", "program": "dft", "known_error": "In our tests on 21 metals, its reflectance near 633 nm missed the measured one by 4 percentage points in the median, but by 19 to 28 in copper, TiN and AuAl₂, and in an earlier test by 38 in VN."}, "notes": ["The spectrum is that of independent particles, without local fields or spin–orbit coupling. The free electrons' damping isn't calculated, but taken as 0.1 eV. The transitions between bands are smeared by 0.1 eV, and their lifetimes, which would smooth peaks and dips, are left out.", "A reflectance is a flat surface's at normal incidence, and the colour is that of its mirror reflection in daylight. They and ε are means over polarisations. The film is free-standing and has that mean ε, and the sunlight is AM1.5G. The sphere is far smaller than the wavelength, and a value for a range is a mean over photon energy. The dip is the lowest clear local minimum from 390 to 750 nm, and its place is only rough.", "r²SCAN puts the filled d bands of Au too high, so any transitions from them begin too low, in a true metal by some tenths of an eV.", "The lowest plasmon is taken as the first energy at which ε₁ rises through zero with an ε₂ under 2, or under 5 if that zero is sharp. The strongest peak of energy loss can lie far higher. Over 8 eV ε₁ often grazes zero, so the plasmon can be many eV wide, and another zero could have counted. Its energy hasn't been tested against measurement."], "structure": {"cell": {"a": 3.549, "c": 7.45}, "sites": [["Y", "2g", 0, 0, 0.2426], ["Au", "1c", 0.5, 0.5, 0], ["Al", "1d", 0.5, 0.5, 0.5]], "relaxed_in": "r²SCAN", "starting_structure": "a calculated one from the Alexandria database"}, "values": {"unscreened_plasma_energy_of_free_electrons_eV": 4.2, "least_unscreened_plasma_energy_over_polarisations_eV": 4.0, "polarisation_of_plasmon_and_onset": "along c", "lowest_plasmon_eV": 12.82, "interband_onset_eV": null, "reflectance_percent": {"450 nm": 49, "550 nm": 56, "633 nm": 60, "650 nm": 60}, "permittivity_at_633_nm": {"ε1": -4.9, "ε2": 22}, "dip_in_reflectance": {"wavelength_nm": 440, "reflectance_percent": 48}, "interband_ε2": {"0.5 eV": 26, "0.75 eV": 25, "1 eV": 21, "1.25 eV": 27, "1.5 eV": 24, "2 eV": 21, "3 eV": 13, "5 eV": 5.1}, "plasmonic_quality_−ε1/ε2_at_633_nm": 0.22, "colour_CIELAB": {"L*": 80, "a*": 0, "b*": 7, "C*": 7}, "sunlight_absorbed_by_an_opaque_piece_percent": 43, "daylight_through_a_10_nm_film_percent": 26, "width_of_hyperbolic_range_eV": 0.0, "absorption_of_a_small_sphere_in_water_um2_per_um3": {"400 to 700 nm": 18, "700 to 1350 nm": 5.2}, "mean_interband_ε2_from_800_to_2500_nm": 25}, "ground_state": {"method": "r²SCAN", "program": "dft", "energy_above_hull_meV_per_atom": 53, "magnetic_order": "none"}, "notes_on_the_results": {"notes": ["The free electrons' plasma energy is 4.20 eV (4.0 across c and 4.6 along c). The plasmon is given for light polarised along c, where the crystal conducts best. That polarisation's ε₁ first rises through zero at 1.00 eV, but with an ε₂ of 20 that is too damped to count as a plasmon. The lowest zero that is sharp, or has little loss, is the plasmon at 12.82 eV.", "Up to 8 eV, the mean ε₂ of the transitions between bands has local peaks of 28 at 1.3 eV and 6.8 at 6.5 eV. For light polarised along c, the ε₂ of the transitions between bands is already over 1 at 0.3 eV, the lowest energy that is looked at, so no onset is given. A clear window, in which it stays under 1 just above the plasmon, is looked for only where the plasmon lies under 5 eV.", "The absorption of a small sphere of it in water has no strong, clear peak between 0.5 and 5 eV, but rises to 73 μm² per μm³ by 5 eV. The sphere's plasmon needs ε₁ near −3.5 and a small ε₂.", "From 4.94 eV to 6.34 eV, ε₁ is negative for one polarisation and positive for another, and that is the widest of several such stretches. But to count as hyperbolic it has to be larger in size than ε₂ in both, and no such range is 0.05 eV wide. Within that stretch it comes nearest at 5.24 eV, where ε is −1.1 + 5.5i across c and 1.5 + 4.6i along c.", "The remaining notes are on the crystal's structure and ground state.", "Another structure of this formula, one from Alexandria in space group Amm2, lies 23 meV per atom below the crystal."]}, "run_times": {"this_property": ["r²SCAN single point with independent-particle optics (4 atoms, 576 k-points, 61 bands, k·p interpolation between the k-points): 37 s on 4 vCPUs (Intel Xeon)."]}}